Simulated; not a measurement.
{"formula": "InAl3As4", "space_group": "P-43m", "property": "point defect", "of": {"defect": "As on In's site"}, "method": {"name": "DD-RSH-CAM supercell at one k-point, with the atoms relaxed from where r²SCAN left them after a search in PBEsol, and corrected for its size, with r²SCAN's changes of energy in a larger supercell of 96 atoms", "program": "VASP 6.6.1, with our DFT code for the band gap and the permittivities, and pydefect 0.10.1 for the correction", "known_error": "This sort of defect wasn't checked systematically, but donors' levels deeper than 0.1 eV were 0.4 eV from measured ones on average, and anion vacancies' 0.2 eV; those tests had no larger supercell and no relaxation in the hybrid."}, "notes": ["VASP then relaxed the perfect cell and five of the defect's structures in DD-RSH-CAM, on the same lattice. The perfect cell's atoms hardly moved. The valence-band top is the perfect cell's highest level, moved by r²SCAN's step from its k-point to the true top, and the gap of 2.3 eV is DD-RSH-CAM's by our DFT code. DD-RSH-CAM's share of exact exchange falls from 100% at short range to 11% at long range, which is the inverse of the crystal's electronic permittivity, and is half way between at 0.4 Å.", "Only the nearest neighbours are listed, so longer bonds may be left out.", "The remaining notes are on the crystal's structure and ground state.", "The gap in r²SCAN is typically 20 to 30% too narrow, by our tests."], "caution": "Some of these results are doubtful; see the notes after them.", "structure": {"cell": {"a": 5.78}, "sites": [["In", "1a", 0, 0, 0], ["Al", "3c", 0, 0.5, 0.5], ["As", "4e", 0.2606, 0.2606, 0.2606]], "relaxed_in": "r²SCAN", "starting_structure": "an ordered model of a disordered alloy, made by putting other elements into a structure from the Materials Project or the Crystallography Open Database and relaxing it with the learned potential PET-OMat"}, "values": {"host_band_gap_eV": 2.29, "stable_charges": [2, 1, 0, -1], "transition_levels": [{"charges": "+2/+1", "above_valence_band_eV": 0.81, "below_conduction_band_eV": 1.48}, {"charges": "+1/0", "above_valence_band_eV": 1.23, "below_conduction_band_eV": 1.06}, {"charges": "0/-1", "above_valence_band_eV": 2.24, "below_conduction_band_eV": 0.05}], "capture_of_a_carrier": {"charge_before": 0, "captures": "hole", "zero_phonon_line_eV": 1.23, "relaxation_energy_eV": 0.15, "mean_phonon_energy_meV": 35, "huang_rhys_factor": 4.3, "classical_barrier_to_nonradiative_capture_eV": 1.92, "emission_peak_if_radiative_eV": 1.08, "emission_width_at_300_K_eV": 0.22}}, "ground_state": {"method": "r²SCAN", "program": "our DFT code", "energy_above_hull_meV_per_atom": 11, "magnetic_order": "none"}, "notes_on_the_results": {"notes": ["Charges from +2 to −2 were calculated, in a supercell of 48 atoms whose images lie 10.0 Å apart. There, at one mean-value k-point, away from Γ, VASP relaxed 14 defect structures with PBEsol, and then, with r²SCAN, the best at each charge that the defect held. A relaxation stops, often at its first step in the second functional, once it is predicted to gain under 4 meV more in the first or 8 meV in the second, and that gain is counted. One that runs out of steps may have up to 50 meV left. The size correction (after Kumagai and Oba) uses a static permittivity of 11.2.", "With r²SCAN, VASP also relaxed the states that are stable or nearly so in a larger supercell, of 96 atoms whose images lie 14.2 Å apart, and corrected them likewise. That changed their energies by +0.05 eV at +2, 0.00 eV at +1, −0.02 eV at 0, −0.04 eV at −1 and +0.02 eV at −2. DD-RSH-CAM wasn't run in that cell, and its energies at those charges are given the same changes.", "As the Fermi level rises through the gap, the defect's charge goes from +2 to +1, then 0, then −1. (+2/+1) lies 0.81 eV above the valence-band top and 1.48 eV below the conduction-band bottom. (+1/0) lies 1.23 eV above the valence-band top and 1.06 eV below the conduction-band bottom. (0/−1) lies 2.24 eV above the valence-band top and 0.05 eV below the conduction-band bottom.", "Counting from the valence-band top, the study from r²SCAN's energies, in HSE06's gap of 2.2 eV, has (+2/+1) at 0.58 eV; (+1/0) at 1.04 eV; (0/−1) at 2.14 eV. That puts (+2/+1) 1.60 eV, (+1/0) 1.13 eV and (0/−1) 0.04 eV below HSE06's conduction-band bottom.", "At a charge of +2, it has 4 As at 2.47 Å, where In had 4 As at 2.61 Å. At a charge of +1, with one unpaired electron and 78% of the atoms' spin on five As, it has 4 As at 2.54 Å, where In had 4 As at 2.61 Å. At a charge of 0, it has 4 As at 2.59 Å, where In had 4 As at 2.61 Å. At a charge of −1, with one unpaired electron and 66% of the atoms' spin on three As, it has 3 As at 2.50 to 2.54 Å, where In had 4 As at 2.61 Å (of which 1 As is now 3.37 Å away), and lies 1.1 Å off the site.", "The defect's own relaxation in DD-RSH-CAM gained 0.01 eV at +2, 0.00 eV at +1, 0.01 eV at 0, 0.01 eV at −1 and 0.01 eV at −2.", "At a charge of 0 the defect can capture a hole from the valence-band top, which frees 1.23 eV. The atoms then move, by 1.4 amu^½ Å in mass-weighted distance, and give 0.15 eV to phonons, so the emission peaks at 1.08 eV. Of that relaxation, 0.04 eV is the correction for the cell's size, mostly for the ions' polarisation beyond it. The motion and its forces are only those within the cell. By the forces that set off that motion, the phonons' mean energy is 35 meV, and so the Huang–Rhys factor is 4.3. That makes the band 0.17 eV wide at half its height in the cold, and 0.22 eV at 300 K. The two states' parabolas cross 1.9 eV up, which is the classical barrier to capture without light. Any error in DD-RSH-CAM's gap passes into these energies. Stiff modes rule the phonons' mean energy, so the Huang–Rhys factor is a lower bound. This hybrid's light wasn't checked against measurement.", "The level (0/−1) lies so near the conduction-band bottom that the charge −1 may not be stable."]}, "run_times": {"this_property": ["Our DFT code, r²SCAN DFPT permittivity and Born charges with their ground state (8 atoms, 5×5×5 k-mesh, further k-points of its own for the field's response): 25 s on 4 vCPUs (AMD EPYC).", "Our DFT code, RPA@r²SCAN dielectric matrix at one q-point with its ground state (8 atoms, 4 k-points, 805 empty bands, 150 eV screening cutoff): 10 s on 16 vCPUs (Intel Xeon).", "Our DFT code, DD-RSH-CAM single point (8 atoms, 54 k-points): 27 s on 16 vCPUs (Intel Xeon).", "Our DFT code, r²SCAN single point (8 atoms, 54 k-points): 5 s on 4 vCPUs (AMD EPYC).", "Our DFT code, HSE06 single point (8 atoms, 54 k-points): 14 s on 16 vCPUs (AMD EPYC).", "Our DFT code, r²SCAN single point with band energies (8 atoms, 5×5×5 k-mesh, bands at 4 k-points): 5 s on 4 vCPUs (AMD EPYC).", "Our DFT code, r²SCAN DFPT Γ-point phonons, permittivity and Born charges with their ground state (8 atoms, 5×5×5 k-mesh, further k-points of its own for the field's response): 29 s on 16 vCPUs (AMD EPYC).", "pydefect, finite-size charge corrections, 24 runs: 2 to 3 s each on 4 vCPUs (AMD EPYC), summing to 56 s.", "Its runs, timed or not, include those on the perfect crystal, and the semilocal search for the defect's structures."]}}